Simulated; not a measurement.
{"formula": "Cu6NbVTe8", "space_group": "P-42m", "property": "band gap", "method": {"name": "HSE06, without phonons or spin–orbit coupling, but for the values that name the coupling", "program": "dft", "known_error": "In our tests on nine compounds of Cu with an early transition metal, HSE06 was usually too wide, by 0.3 eV on average, and in two such oxides of Ag it was within 0.25."}, "notes": ["Whether the gap is direct is left open, since the calculated cell is nearly 8 copies of a smaller one, whose bands it folds together.", "The change that spin–orbit coupling makes to the gap is from HSE06 made self-consistent with it."], "values": {"band_gap_eV": 1.35, "gap_type": null, "least_direct_gap_eV": null, "band_gap_with_spin_orbit_eV": 1.24}, "structure": {"cell": {"a": 5.877, "c": 11.739}, "sites": [["Cu", "2e", 0.5, 0, 0], ["Cu", "2f", 0.5, 0, 0.5], ["Cu", "2g", 0, 0, 0.2506], ["Nb", "1a", 0, 0, 0], ["V", "1c", 0, 0, 0.5], ["Te", "4n", 0.252, 0.252, 0.3745], ["Te", "4n", 0.2606, 0.2606, 0.8691]], "relaxed_in": "r²SCAN+rVV10", "starting_structure": "a guess, made by putting other elements into another crystal's structure, and relaxing or resizing it with learned potentials"}, "ground_state": {"method": "r²SCAN+rVV10", "program": "dft", "energy_above_hull_meV_per_atom": 0, "band_gap_eV": 0.8, "band_gap_with_spin_orbit_eV": 0.72, "magnetic_order": "none"}, "run_times": {"this_property": ["HSE06 single point with band energies (16 atoms, 75 k-points, bands at 8 k-points): 60 s on 32 vCPUs (AMD EPYC).", "HSE06 single point (16 atoms, 8 k-points): 17 s on 16 vCPUs (AMD EPYC).", "HSE06+SOC single point (16 atoms, 8 k-points): 1.7 min on 16 vCPUs (AMD EPYC).", "Together these used 63 vCPU-minutes."]}}